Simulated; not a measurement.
{"formula": "Ca3Pd2As3", "space_group": "Cmcm", "property": "Bader charges", "method": {"name": "r²SCAN, with Bader's analysis of the density", "program": "our DFT code", "known_error": "In our tests on over 100 crystals, our DFT code's and VASP's mean charges of an element differed by 0.01 e in the median, and by about 0.3 e at most, in perchlorates, where our DFT code's match a calculation with all the electrons."}, "notes": ["Sites are numbered by element in the order of the structure's list, and are given only where an element's atoms differ by 0.05 e or more.", "A Bader charge is not an oxidation state: in a salt it's usually smaller, and in an alloy it also counts how the atoms share the space.", "Our own script averages the atoms' charges, and gives any maximum of the density on a bond between two like atoms of a non-metal or metalloid to those atoms.", "Electrons between the atoms, as in an electride, count as an atom's unless the density has a maximum there."], "caution": "The crystal's structure or ground state is in some doubt; see the notes after the results.", "structure": {"cell": {"a": 4.28, "b": 10.789, "c": 15.104}, "sites": [["Ca", "4c", 0, 0.0894, 0.25], ["Ca", "8f", 0, 0.3696, 0.0981], ["Pd", "8f", 0, 0.3435, 0.6176], ["As", "4c", 0, 0.8021, 0.25], ["As", "8f", 0, 0.0912, 0.0491]], "relaxed_in": "r²SCAN", "starting_structure": "a calculated one from the Alexandria database"}, "values": {"mean_charges_e": {"Ca": 1.43, "Pd": -0.71, "As": -0.95}, "charges_of_unlike_sites_e": {"As1": -1.31, "As2": -0.77}, "mean_basin_volumes_Å3": {"Ca": 14.0, "Pd": 24.1, "As": 28.1}}, "ground_state": {"method": "r²SCAN", "program": "our DFT code", "energy_above_hull_meV_per_atom": 15, "magnetic_order": "none"}, "notes_on_the_results": {"notes": ["The remaining notes are on the crystal's structure and ground state.", "The crystal's relaxation moved far from the starting structure."]}, "run_times": {"this_property": ["Our DFT code, r²SCAN single point with Bader charges (16 atoms, 288 k-points): 22 s on 16 vCPUs (AMD EPYC)."]}}